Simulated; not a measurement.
{"formula": "La8Zn2Al", "space_group": "C2/m", "property": "optical response and colour of a metal", "method": {"name": "r²SCAN", "program": "dft", "known_error": "In our tests on 21 metals, its reflectance near 633 nm missed the measured one by 4 percentage points in the median, but by 19 to 28 in copper, TiN and AuAl₂, and in an earlier test by 38 in VN."}, "notes": ["The spectrum is that of independent particles, without local fields or spin–orbit coupling. The free electrons' damping isn't calculated, but taken as 0.1 eV. The transitions between bands are smeared by 0.1 eV, and their lifetimes, which would smooth peaks and dips, are left out.", "A reflectance is a flat surface's at normal incidence, and the colour is that of its mirror reflection in daylight. They and ε are means over polarisations. The film is free-standing and has that mean ε, and the sunlight is AM1.5G. The sphere is far smaller than the wavelength, and a value for a range is a mean over photon energy.", "r²SCAN misplaces the f levels of La, so the transitions from or to them are unreliable.", "The lowest plasmon is taken as the first energy at which ε₁ rises through zero with an ε₂ under 2, or under 5 if that zero is sharp. The strongest peak of energy loss can lie far higher. Over 8 eV ε₁ often grazes zero, so the plasmon can be many eV wide, and another zero could have counted. Its energy hasn't been tested against measurement."], "values": {"unscreened_plasma_energy_of_free_electrons_eV": 2.51, "least_unscreened_plasma_energy_over_polarisations_eV": 2.33, "polarisation_of_plasmon_and_onset": "in the direction in which the crystal conducts best", "lowest_plasmon_eV": 11.17, "interband_onset_eV": null, "reflectance_percent": {"450 nm": 67, "550 nm": 67, "633 nm": 67, "650 nm": 67}, "permittivity_at_633_nm": {"ε1": -11, "ε2": 24}, "interband_ε2": {"0.5 eV": 96, "0.75 eV": 69, "1 eV": 53, "1.25 eV": 43, "1.5 eV": 34, "2 eV": 24, "3 eV": 9.2, "5 eV": 4.3}, "plasmonic_quality_−ε1/ε2_at_633_nm": 0.46, "colour_CIELAB": {"L*": 86, "a*": -1, "b*": 0, "C*": 1}, "sunlight_absorbed_by_an_opaque_piece_percent": 32, "daylight_through_a_10_nm_film_percent": 19, "width_of_hyperbolic_range_eV": 0.0, "absorption_of_a_small_sphere_in_water_um2_per_um3": {"400 to 700 nm": 15, "700 to 1350 nm": 3.7}, "mean_interband_ε2_from_800_to_2500_nm": 56}, "structure": {"cell": {"a": 18.705, "b": 5.121, "c": 7.799, "beta": 113.5}, "sites": [["La", "4i", 0.086, 0, 0.4612], ["La", "4i", 0.1745, 0, 0.9848], ["La", "4i", 0.3089, 0, 0.6934], ["La", "4i", 0.4751, 0, 0.2326], ["Zn", "4i", 0.3246, 0, 0.3178], ["Al", "2a", 0, 0, 0]], "relaxed_in": "r²SCAN", "starting_structure": "a calculated one from the Alexandria database"}, "ground_state": {"method": "r²SCAN", "program": "dft", "energy_above_hull_meV_per_atom": 31, "magnetic_order": "none"}, "notes_on_the_results": {"notes": ["The free electrons' plasma energy is 2.51 eV (2.8 nearly perpendicular to the bc plane, 2.4 along b and 2.3 at 3° from c). The plasmon is given for light polarised in the direction in which the crystal conducts best. With the transitions between bands, the lowest plasmon lies at 11.17 eV, where that polarisation's ε₁ rises through zero and ε₂, with the free electrons' part, is 0.53.", "For light polarised in the direction in which the crystal conducts best, the ε₂ of the transitions between bands is already over 1 at 0.3 eV, the lowest energy that is looked at, so no onset is given. A clear window, in which it stays under 1 just above the plasmon, is looked for only where the plasmon lies under 5 eV.", "At 633 nm, depending on the polarisation, the reflectance runs from 65 to 69%, a contrast of 4 points.", "The absorption of a small sphere of it in water has no strong, clear peak between 0.5 and 5 eV, but rises to 121 μm² per μm³ by 5 eV. The sphere's plasmon needs ε₁ near −3.5 and a small ε₂.", "From 0.3 eV, the lowest energy that is looked at, to 0.84 eV, ε₁ is negative for one polarisation and positive for another, and that is the widest of several such stretches. But to count as hyperbolic it has to be larger in size than ε₂ in both, and no such range is 0.05 eV wide. Within that stretch it comes nearest at 0.48 eV, where ε is −25 + 111i nearly perpendicular to the bc plane and 13 + 90i along b."]}, "run_times": {"this_property": ["r²SCAN single point with independent-particle optics (11 atoms, 200 k-points, 100-point k-mesh for the optics, 247 bands, k·p interpolation between the k-points): 72 s on 16 vCPUs (AMD EPYC)."]}}